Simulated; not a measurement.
{"material": "amorphous Ge₄₆Se₄₀S₁₄", "family": "infrared chalcogenide glasses", "design": {"base": "Ge", "second": "S", "second_percent": 14, "third": "Se", "third_percent": 40, "fourth": null, "fourth_percent": 0}, "nominal_atomic_percent": {"Ge": 46.0, "S": 14.0, "Se": 40.0}, "method": "One cell of this glass, which learned potentials quenched from the melt and DFT then relaxed. One cell's values scatter about the glass's. The melts were cooled under a load, which was chosen to bring six trial glasses near their measured densities. So fast a quench leaves more disorder than a real glass has, and the composition may really crystallise or unmix. VASP then calculated the cells in r²SCAN+rVV10 at one k-point, without spin. A cell counts as relaxed if no force is over 0.15 eV/Å. A learned potential proposes how the ions follow a strain or a field, and directions in which it slides are pinned. That can leave one cell's modulus a fifth too high. The moduli are Voigt's averages, an upper bound. Neighbours are counted within 0.4 Å of the sum of their covalent radii but not across four-membered rings, and their means are over the atoms. The mean bond length averages each kind of bond's median. The formation energy is from the elements' crystals and molecules, whose runs had their own cutoff and k-meshes, with no correction. The electrons' responses are plain r²SCAN's. The spectrum is of independent electrons on a finer mesh, with the empty bands raised by HSE06's shift. Tauc's line is fitted where α is 100,000 to 400,000 per cm. The index is at 1550 nm, from that spectrum alone. The index leaves out the defects' absorption, below the Tauc gap or under 0.25 eV in r²SCAN. A nearly gapless cell's index can be a fifth from the others'.", "check_against_measurements": {"summary": "Against measurements on chalcogenide films and glasses, this method's mean error, and its root-mean-square error in a change, were: density 3% low and 4% (32 cases, and 1 with no value); Young's modulus 14% low and 20% (32 cases); index 7% high and 11% (18 cases); dielectric constant κ 4% high and 24% (8 cases, and 2 with no value); Tauc gap 22% low and 29% (27 cases). Over amorphous materials of all sorts, they were 1% high and 2% for 50 bond lengths, and 1% high and 13% for 53 coordination numbers. Between like materials the Tauc gap did no better than predicting no change. There were too few cases to judge dielectric constant κ. No formation energy or thermal conductivity was compared.", "properties": {"density": {"bar": "met", "least_change_taken_as_resolved": "10%"}, "Young's modulus": {"bar": "missed, with an error in a change of 20%, against a bar of 13% and 44% for predicting no change", "least_change_taken_as_resolved": "22%"}, "refractive index": {"bar": "missed, with an error in a change of 11%, against a bar of 3.5% and 22% for predicting no change", "least_change_taken_as_resolved": "13%"}, "mean bond length": {"bar": "missed, with an error in a change of 2.7% among films, against a bar of 2% and 22% for predicting no change", "least_change_taken_as_resolved": "4%"}, "mean coordination number": {"bar": "missed, with an error in a change of 13% (15% among films), against a bar of 10% and 69% for predicting no change", "least_change_taken_as_resolved": "17%"}}, "failed": {"Tauc gap, between like materials": "an error in a change of 29%, against a bar of 9% and 24% for predicting no change"}}, "atoms_in_the_cell": {"Ge": 46, "S": 14, "Se": 40}, "density_g_per_cm3": 4.522, "youngs_modulus_gpa": 29.606, "mean_coordination": 2.9, "mean_bond_length_angstrom": 2.45, "formation_energy_ev_per_atom": -0.163, "static_dielectric_constant": 20.622, "refractive_index": 3.25, "tauc_gap_ev": 1.007, "bulk_modulus_gpa": 24.465, "shear_modulus_gpa": 11.402, "electronic_dielectric_constant": 9.688, "hse06_gap_between_levels_at_gamma_ev": 1.167, "failures": [], "structure_from_the_learned_potential": {"cubic_cell_side_angstrom": 13.678, "positions_angstrom": {"Ge": [[5.378, 6.49, 13.01], [8.305, 2.607, 10.534], [7.681, 4.623, 1.598], [12.69, 11.489, 7.816], [0.607, 3.913, 2.533], [4.768, 1.049, 8.765], [13.238, 5.488, 13.438], [0.217, 5.193, 9.11], [2.068, 11.749, 9.872], [12.456, 11.926, 11.976], [6.655, 4.3, 8.235], [11.614, 2.295, 0.009], [0.196, 10.104, 13.229], [2.171, 1.586, 8.314], [5.729, 5.057, 5.959], [13.103, 7.882, 7.064], [9.112, 6.894, 7.716], [11.021, 0.45, 2.841], [6.672, 0.997, 7.092], [7.322, 8.449, 6.988], [7.592, 0.681, 2.689], [10.459, 11.343, 4.715], [11.34, 7.658, 8.865], [10.285, 4.871, 2.191], [3.04, 12.619, 5.486], [9.522, 12.61, 0.038], [6.848, 0.663, 12.908], [3.308, 2.37, 5.435], [0.322, 10.99, 2.056], [5.019, 2.444, 13.461], [5.372, 8.512, 2.594], [2.336, 5.718, 5.23], [1.508, 0.018, 0.288], [2.429, 9.994, 2.981], [4.342, 12.345, 0.851], [10.781, 8.797, 11.096], [0.061, 4.596, 5.704], [5.124, 11.266, 8.391], [2.614, 6.12, 11.543], [13.643, 10.086, 5.941], [9.233, 12.145, 8.529], [3.826, 9.269, 11.255], [9.509, 9.022, 0.409], [8.334, 7.146, 3.958], [10.19, 1.217, 5.904], [12.79, 0.31, 10.602]], "S": [[1.685, 4.339, 10.568], [12.049, 5.878, 10.125], [11.812, 13.089, 0.143], [5.177, 12.082, 6.351], [9.915, 7.282, 2.356], [4.893, 12.798, 10.014], [13.637, 10.495, 9.538], [6.538, 6.192, 2.969], [3.706, 0.814, 1.135], [2.619, 11.511, 13.428], [3.505, 4.326, 6.76], [9.286, 1.939, 3.779], [8.687, 1.204, 0.534], [11.774, 13.293, 4.988]], "Se": [[13.196, 3.418, 7.729], [0.512, 2.985, 0.347], [10.808, 4.805, 13.437], [1.524, 8.207, 11.507], [5.933, 8.611, 0.156], [8.076, 0.219, 10.898], [12.512, 9.898, 3.814], [3.425, 9.668, 8.731], [6.04, 2.918, 2.02], [10.333, 11.139, 11.144], [7.254, 10.187, 8.732], [8.83, 5.525, 5.685], [0.769, 13.221, 2.662], [13.018, 2.848, 4.212], [2.338, 10.067, 5.479], [8.822, 7.868, 12.024], [5.845, 2.012, 5.12], [7.949, 9.311, 4.807], [10.598, 10.328, 7.45], [8.405, 2.61, 7.948], [12.169, 6.43, 5.461], [1.458, 0.829, 10.657], [2.995, 7.821, 2.382], [1.756, 12.908, 7.62], [9.364, 12.158, 2.548], [1.4, 6.919, 7.972], [7.176, 4.985, 12.923], [13.456, 6.087, 2.182], [2.903, 3.965, 3.328], [8.353, 13.092, 6.227], [8.007, 5.814, 9.518], [4.5, 11.307, 2.984], [5.607, 2.98, 10.096], [5.227, 7.433, 6.785], [11.955, 8.425, 13.236], [11.633, 2.294, 11.182], [11.922, 0.029, 8.344], [4.79, 6.839, 10.663], [6.426, 12.026, 13.496], [3.352, 5.395, 13.672]]}}, "structure_relaxed_by_dft": {"cubic_cell_side_angstrom": 13.664, "positions_angstrom": {"Ge": [[5.559, 6.299, 12.958], [8.311, 2.555, 10.517], [7.786, 4.454, 1.73], [12.646, 11.395, 7.862], [0.658, 3.908, 2.478], [4.749, 1.083, 8.705], [13.052, 6.009, 13.14], [0.301, 5.182, 9.122], [2.054, 11.812, 9.866], [12.565, 11.921, 11.977], [6.667, 4.257, 8.241], [11.626, 2.334, 13.646], [0.274, 10.057, 13.202], [2.141, 1.646, 8.159], [5.684, 5.056, 5.984], [13.095, 7.949, 7.134], [9.138, 6.875, 7.706], [10.918, 0.51, 2.78], [6.695, 0.927, 7.096], [7.3, 8.414, 7.034], [7.482, 0.718, 2.689], [10.446, 11.402, 4.665], [11.327, 7.685, 8.908], [10.688, 5.048, 2.213], [3.064, 12.628, 5.482], [9.507, 12.595, 0.002], [6.837, 0.654, 12.869], [3.262, 2.395, 5.503], [0.316, 11.011, 2.054], [4.945, 2.386, 13.387], [5.268, 8.325, 2.864], [2.338, 5.811, 5.249], [1.289, 0.274, 0.334], [2.401, 9.964, 2.985], [4.264, 12.222, 0.686], [10.714, 8.781, 11.158], [0.086, 4.658, 5.693], [5.12, 11.272, 8.456], [2.829, 6.159, 11.451], [13.638, 10.119, 5.935], [9.226, 12.113, 8.499], [3.955, 9.421, 11.615], [8.518, 9.022, 0.392], [8.326, 7.063, 3.983], [10.144, 1.164, 5.866], [12.85, 0.318, 10.563]], "S": [[1.786, 4.364, 10.589], [12.089, 5.86, 10.114], [11.776, 13.094, 0.122], [5.178, 12.024, 6.389], [9.795, 7.323, 2.303], [4.794, 12.847, 10.034], [13.647, 10.351, 9.513], [6.505, 6.088, 3.032], [3.635, 0.715, 1.022], [2.742, 11.223, 13.1], [3.463, 4.377, 6.82], [9.218, 1.984, 3.786], [8.659, 1.209, 0.54], [11.783, 13.323, 4.894]], "Se": [[13.264, 3.401, 7.711], [0.664, 2.8, 0.361], [10.811, 4.892, 13.361], [1.699, 8.217, 11.7], [5.979, 8.454, 0.37], [8.084, 0.146, 10.875], [12.526, 9.918, 3.779], [3.426, 9.742, 8.97], [5.945, 2.858, 1.999], [10.442, 11.128, 11.108], [7.259, 10.157, 8.767], [8.833, 5.458, 5.713], [0.786, 13.265, 2.685], [12.999, 2.921, 4.183], [2.347, 10.069, 5.482], [8.516, 8.123, 11.816], [5.808, 2.058, 5.178], [7.948, 9.247, 4.842], [10.558, 10.236, 7.451], [8.434, 2.556, 7.937], [12.153, 6.474, 5.531], [1.46, 1.079, 10.557], [2.904, 7.776, 2.305], [1.697, 12.923, 7.562], [9.299, 12.13, 2.532], [1.437, 6.932, 7.965], [7.358, 4.84, 12.958], [13.36, 6.074, 2.091], [2.913, 4.027, 3.353], [8.348, 12.99, 6.124], [8.137, 5.698, 9.509], [4.496, 11.216, 2.853], [5.59, 2.983, 10.102], [5.182, 7.434, 6.928], [11.905, 8.409, 13.263], [11.625, 2.284, 11.149], [11.88, 13.62, 8.345], [5.04, 6.78, 10.657], [6.43, 11.995, 13.468], [3.461, 5.368, 13.625]]}}, "run_times": ["melt and quench on a learned NEP in LAMMPS, and an anneal on PET-MAD-S 1.6, 6 runs (100 atoms): 1,077 to 1,409 s each on 4 vCPUs (AMD EPYC).", "r²SCAN+rVV10 relaxation in VASP, 6 runs (100 atoms): 489 to 880 s each on 16 vCPUs (AMD EPYC, Intel Xeon).", "r²SCAN response to a field in VASP, 4 runs (100 atoms): 1,131 to 3,412 s each on 16 vCPUs (AMD EPYC, Intel Xeon).", "r²SCAN+rVV10 force constants in VASP, 4 runs (100 atoms): 390 to 745 s each on 16 vCPUs (AMD EPYC, Intel Xeon).", "r²SCAN+rVV10 elastic constants in VASP, 6 runs (100 atoms): 693 to 1,191 s each on 16 vCPUs (AMD EPYC, Intel Xeon).", "HSE06 levels in VASP, 4 runs (100 atoms): 198 to 324 s each on 16 vCPUs (AMD EPYC).", "r²SCAN optical spectrum in VASP, 4 runs (100 atoms): 396 to 619 s each on 16 vCPUs (AMD EPYC, Intel Xeon)."]}